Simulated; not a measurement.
{"material": "Au(111) on MoO₂(100) (tugarinovite structure)", "family": "metal films on metallic oxides", "design": {"metal": "Au(111)", "substrate": "MoO2(100)"}, "interface": "Au(111) on MoO₂(100) (tugarinovite structure)", "metal_structure": "fcc", "model": "A clean film on a clean face, at 0 K. It is strained to a common cell with at least six of its atoms to a layer, and never to a smaller one or a multiple of that, even where the two lattices match, so it usually meets the face at many different sites. The work of adhesion is the work to part them, or twice the metal's surface energy if that is less. The contact angle follows from it by the Young–Dupré equation.", "method": "r²SCAN+rVV10 with PAW at 450 eV, in the DFT code. The learned potential PET-MAD searched for the face's reconstruction and the film's placing, and DFT relaxed the lowest that it found, with the ceramic's lower half held and the film's outer layers rigid. There is no dipole correction. Each material's crystal and surface energy, and an insulator's band edges, were calculated once beforehand, and aren't among this design's timed runs.", "check_against_measurements": {"summary": "No measurement of wetting was found for these crystals, so the values are unchecked. On insulating oxides and halides, the same method's changes were 0.73 J/m² off, against 0.84 for predicting none.", "properties": {}}, "known_limit": "There is no Hubbard U, and no spin unless the metal is a magnet, so the oxide's metal ions at the cut face may be poorly described.", "work_of_adhesion_J_per_m2": 0.98, "work_to_part_J_per_m2": 0.98, "work_to_part_before_sides_relax_J_per_m2": 1.24, "work_to_part_by_PET_MAD_J_per_m2": 0.43, "given_back_as_sides_relax_J_per_m2": {"film": 0.09, "ceramic": 0.17}, "contact_angle_degrees": 102, "metal_surface_energy_J_per_m2": 1.22, "ceramic_surface_energy_mean_of_both_faces_J_per_m2": 1.7, "first_layer_above_highest_ceramic_atom_angstrom": 2.23, "first_layer_to_nearest_ceramic_atom": {"Au–O": {"least_angstrom": 2.38, "mean_angstrom": 2.78, "film_atoms": 15, "film_atoms_near_the_least": 6, "near_means_within_angstrom": 0.35}, "Au–Mo": {"least_angstrom": 2.92, "mean_angstrom": 3.19, "film_atoms": 15, "film_atoms_near_the_least": 8, "near_means_within_angstrom": 0.35}}, "in_the_top_angstrom_of_a_cell_of_the_bare_face": "2 O and 2 Mo", "area_angstrom2": 109.4, "film_principal_strains": [0.0386, -0.035], "angle_as_laid_between_film_shortest_in_plane_bond_and_face_shortest_repeat_degrees": 7.3, "k_mesh": [4, 2, 1], "crystals": ["MoO₂ is indexed in P21/c, with a = 5.522 Å, b = 4.864 Å, c = 5.625 Å, β = 120.2°, as DFT relaxed it. It started from the Materials Project's entry mp-559140, which PET-MAD relaxed first."], "structure_relaxed_by_PET_MAD": {"cell_angstrom": [[4.864, 5.625, 0.0], [-9.727, 11.25, 0.0], [0.0, 0.0, 28.88]], "elements": ["O", "O", "O", "O", "O", "O", "O", "O", "Mo", "Mo", "Mo", "Mo", "Mo", "Mo", "Mo", "Mo", "O", "O", "O", "O", "O", "O", "O", "O", "O", "O", "O", "O", "O", "O", "O", "O", "Mo", "Mo", "Mo", "Mo", "Mo", "Mo", "Mo", "Mo", "O", "O", "O", "O", "O", "O", "O", "O", "O", "O", "O", "O", "O", "O", "O", "O", "Mo", "Mo", "Mo", "Mo", "Mo", "Mo", "Mo", "Mo", "O", "O", "O", "O", "O", "O", "O", "O", "O", "O", "O", "O", "O", "O", "O", "O", "Mo", "Mo", "Mo", "Mo", "Mo", "Mo", "Mo", "Mo", "O", "O", "O", "O", "O", "O", "O", "O", "Au", "Au", "Au", "Au", "Au", "Au", "Au", "Au", "Au", "Au", "Au", "Au", "Au", "Au", "Au", "Au", "Au", "Au", "Au", "Au", "Au", "Au", "Au", "Au", "Au", "Au", "Au", "Au", "Au", "Au", "Au", "Au", "Au", "Au", "Au", "Au", "Au", "Au", "Au", "Au", "Au", "Au", "Au", "Au", "Au", "Au", "Au", "Au", "Au", "Au", "Au", "Au", "Au", "Au", "Au", "Au", "Au", "Au", "Au", "Au"], "positions_angstrom": [[-3.515, 7.728, 5.5], [-3.515, 13.353, 5.5], [1.348, 2.103, 5.5], [1.348, 7.728, 5.5], [-3.781, 10.54, 5.5], [-8.644, 10.54, 5.5], [1.083, 4.915, 5.5], [-3.781, 4.915, 5.5], [-2.582, 9.349, 6.249], [-7.446, 9.349, 6.249], [2.281, 3.724, 6.249], [-2.582, 3.724, 6.249], [-4.713, 6.536, 6.249], [-4.713, 12.161, 6.249], [0.151, 0.911, 6.249], [0.151, 6.536, 6.249], [-1.074, 8.073, 6.699], [-5.938, 8.073, 6.699], [-5.938, 13.698, 6.699], [-1.074, 2.448, 6.699], [-1.358, 10.886, 6.699], [-6.222, 10.886, 6.699], [3.506, 5.261, 6.699], [-1.358, 5.261, 6.699], [-3.494, 8.911, 7.858], [-3.494, 14.536, 7.858], [1.37, 3.286, 7.858], [1.37, 8.911, 7.858], [-3.802, 6.098, 7.859], [-3.802, 11.724, 7.859], [-8.666, 11.724, 7.859], [1.062, 6.098, 7.859], [-2.358, 10.482, 8.401], [-7.222, 10.482, 8.401], [2.506, 4.856, 8.401], [-2.358, 4.856, 8.401], [-0.074, 7.669, 8.402], [-4.938, 7.669, 8.402], [-4.938, 13.294, 8.402], [-0.074, 2.043, 8.402], [-0.953, 9.342, 9.159], [-5.816, 9.342, 9.159], [-5.816, 14.967, 9.159], [-0.953, 3.716, 9.159], [-1.479, 6.529, 9.159], [-1.479, 12.154, 9.159], [-6.343, 12.154, 9.159], [3.384, 6.529, 9.159], [-3.385, 10.504, 10.217], [-8.244, 10.515, 10.216], [1.481, 4.889, 10.214], [-3.377, 4.901, 10.205], [-3.922, 7.705, 10.209], [-3.922, 13.327, 10.214], [0.946, 2.077, 10.207], [0.946, 7.707, 10.21], [-2.479, 6.604, 10.995], [-2.487, 12.196, 11.013], [-7.346, 12.215, 11.006], [2.371, 6.588, 11.011], [-4.832, 9.393, 11.014], [-4.803, 15.028, 11.009], [0.043, 3.768, 11.003], [0.059, 9.419, 10.998], [-1.029, 10.988, 11.518], [-5.912, 10.978, 11.528], [3.83, 5.357, 11.527], [-1.042, 5.356, 11.512], [-1.394, 8.186, 11.508], [-6.274, 8.161, 11.526], [-6.263, 13.8, 11.53], [-1.405, 2.541, 11.52], [-3.462, 6.182, 12.624], [-3.484, 11.759, 12.648], [-8.35, 11.801, 12.63], [1.378, 6.153, 12.64], [-3.833, 8.963, 12.656], [-3.829, 14.592, 12.659], [1.036, 3.357, 12.647], [1.05, 8.978, 12.61], [-2.323, 7.798, 13.234], [-2.359, 13.367, 13.25], [-7.202, 13.408, 13.239], [2.502, 7.773, 13.26], [-0.053, 10.602, 13.254], [-4.975, 10.558, 13.26], [-4.961, 16.226, 13.244], [-0.122, 4.962, 13.228], [-1.042, 6.565, 13.753], [-1.013, 12.193, 13.781], [-5.935, 12.162, 13.808], [3.783, 6.55, 13.78], [-1.359, 9.382, 13.789], [-6.288, 9.355, 13.791], [-6.226, 14.985, 13.782], [-1.397, 3.741, 13.789], [-6.871, 16.817, 16.298], [-3.109, 19.731, 16.005], [-4.022, 17.128, 15.965], [-8.599, 19.043, 15.811], [-4.735, 22.078, 16.082], [-5.909, 19.557, 16.333], [-11.112, 21.289, 16.302], [-7.36, 24.336, 16.07], [-8.404, 21.758, 15.774], [-12.955, 23.657, 15.958], [-9.039, 26.691, 15.97], [-10.102, 24.003, 16.281], [-14.768, 25.844, 16.254], [-10.936, 28.842, 16.301], [-11.93, 26.196, 16.26], [-5.668, 17.86, 18.641], [-6.664, 15.21, 18.624], [-2.794, 18.231, 18.59], [-7.668, 20.132, 18.521], [-8.624, 17.523, 18.595], [-4.691, 20.51, 18.647], [-9.563, 22.291, 18.588], [-10.539, 19.646, 18.512], [-6.648, 22.684, 18.345], [-11.549, 24.564, 18.638], [-12.532, 21.946, 18.612], [-8.601, 24.935, 18.616], [-13.471, 26.86, 18.635], [-14.432, 24.2, 18.626], [-10.536, 27.188, 18.608], [-4.357, 18.836, 21.013], [-5.33, 16.21, 21.013], [-6.303, 13.585, 21.013], [-6.303, 21.086, 21.013], [-7.275, 18.461, 21.013], [-8.248, 15.836, 21.013], [-8.248, 23.336, 21.013], [-9.221, 20.711, 21.013], [-10.194, 18.086, 21.013], [-10.194, 25.586, 21.013], [-11.166, 22.961, 21.013], [-12.139, 20.336, 21.013], [-12.139, 27.836, 21.013], [-13.112, 25.211, 21.013], [-14.084, 22.586, 21.013], [-6.951, 16.836, 23.38], [-3.06, 19.836, 23.38], [-4.033, 17.211, 23.38], [-8.897, 19.086, 23.38], [-5.006, 22.086, 23.38], [-5.978, 19.461, 23.38], [-10.842, 21.336, 23.38], [-6.951, 24.336, 23.38], [-7.924, 21.711, 23.38], [-12.788, 23.586, 23.38], [-8.897, 26.586, 23.38], [-9.869, 23.961, 23.38], [-14.733, 25.836, 23.38], [-10.842, 28.836, 23.38], [-11.815, 26.211, 23.38]]}, "structure_relaxed_by_DFT": {"cell_angstrom": [[4.864, 5.625, 0.0], [-9.727, 11.25, 0.0], [0.0, 0.0, 28.88]], "elements": ["O", "O", "O", "O", "O", "O", "O", "O", "Mo", "Mo", "Mo", "Mo", "Mo", "Mo", "Mo", "Mo", "O", "O", "O", "O", "O", "O", "O", "O", "O", "O", "O", "O", "O", "O", "O", "O", "Mo", "Mo", "Mo", "Mo", "Mo", "Mo", "Mo", "Mo", "O", "O", "O", "O", "O", "O", "O", "O", "O", "O", "O", "O", "O", "O", "O", "O", "Mo", "Mo", "Mo", "Mo", "Mo", "Mo", "Mo", "Mo", "O", "O", "O", "O", "O", "O", "O", "O", "O", "O", "O", "O", "O", "O", "O", "O", "Mo", "Mo", "Mo", "Mo", "Mo", "Mo", "Mo", "Mo", "O", "O", "O", "O", "O", "O", "O", "O", "Au", "Au", "Au", "Au", "Au", "Au", "Au", "Au", "Au", "Au", "Au", "Au", "Au", "Au", "Au", "Au", "Au", "Au", "Au", "Au", "Au", "Au", "Au", "Au", "Au", "Au", "Au", "Au", "Au", "Au", "Au", "Au", "Au", "Au", "Au", "Au", "Au", "Au", "Au", "Au", "Au", "Au", "Au", "Au", "Au", "Au", "Au", "Au", "Au", "Au", "Au", "Au", "Au", "Au", "Au", "Au", "Au", "Au", "Au", "Au"], "positions_angstrom": [[-3.515, 7.728, 5.5], [-3.515, 13.353, 5.5], [1.348, 2.103, 5.5], [1.348, 7.728, 5.5], [-3.781, 10.54, 5.5], [-8.644, 10.54, 5.5], [1.083, 4.915, 5.5], [-3.781, 4.915, 5.5], [-2.582, 9.349, 6.249], [-7.446, 9.349, 6.249], [2.281, 3.724, 6.249], [-2.582, 3.724, 6.249], [-4.713, 6.536, 6.249], [-4.713, 12.161, 6.249], [0.151, 0.911, 6.249], [0.151, 6.536, 6.249], [-1.074, 8.073, 6.699], [-5.938, 8.073, 6.699], [-5.938, 13.698, 6.699], [-1.074, 2.448, 6.699], [-1.358, 10.886, 6.699], [-6.222, 10.886, 6.699], [3.506, 5.261, 6.699], [-1.358, 5.261, 6.699], [-3.494, 8.911, 7.858], [-3.494, 14.536, 7.858], [1.37, 3.286, 7.858], [1.37, 8.911, 7.858], [-3.802, 6.098, 7.859], [-3.802, 11.724, 7.859], [-8.666, 11.724, 7.859], [1.062, 6.098, 7.859], [-2.358, 10.482, 8.401], [-7.222, 10.482, 8.401], [2.506, 4.856, 8.401], [-2.358, 4.856, 8.401], [-0.074, 7.669, 8.402], [-4.938, 7.669, 8.402], [-4.938, 13.294, 8.402], [-0.074, 2.043, 8.402], [-0.953, 9.342, 9.159], [-5.816, 9.342, 9.159], [-5.816, 14.967, 9.159], [-0.953, 3.716, 9.159], [-1.479, 6.529, 9.159], [-1.479, 12.154, 9.159], [-6.343, 12.154, 9.159], [3.384, 6.529, 9.159], [-3.37, 10.499, 10.213], [-8.231, 10.505, 10.212], [1.49, 4.879, 10.208], [-3.366, 4.894, 10.203], [-3.928, 7.699, 10.208], [-3.931, 13.317, 10.213], [0.936, 2.067, 10.208], [0.936, 7.696, 10.207], [-2.481, 6.592, 10.974], [-2.486, 12.192, 10.99], [-7.35, 12.207, 10.989], [2.368, 6.574, 10.987], [-4.82, 9.388, 10.991], [-4.802, 15.016, 10.989], [0.046, 3.757, 10.985], [0.063, 9.406, 10.978], [-1.019, 10.99, 11.507], [-5.904, 10.978, 11.512], [3.829, 5.348, 11.514], [-1.038, 5.35, 11.505], [-1.396, 8.184, 11.501], [-6.271, 8.163, 11.506], [-6.262, 13.79, 11.52], [-1.407, 2.53, 11.514], [-3.466, 6.172, 12.622], [-3.486, 11.758, 12.642], [-8.361, 11.791, 12.625], [1.364, 6.149, 12.629], [-3.82, 8.958, 12.645], [-3.818, 14.585, 12.648], [1.052, 3.349, 12.631], [1.062, 8.976, 12.605], [-2.32, 7.733, 13.173], [-2.342, 13.319, 13.182], [-7.204, 13.352, 13.195], [2.506, 7.71, 13.204], [-0.061, 10.539, 13.187], [-4.969, 10.512, 13.195], [-4.961, 16.165, 13.193], [-0.121, 4.903, 13.183], [-1.021, 6.571, 13.761], [-0.982, 12.206, 13.78], [-5.916, 12.159, 13.803], [3.796, 6.54, 13.784], [-1.389, 9.395, 13.79], [-6.305, 9.362, 13.779], [-6.246, 14.982, 13.788], [-1.409, 3.734, 13.787], [-6.995, 16.818, 16.149], [-3.199, 19.774, 15.948], [-4.068, 17.165, 15.92], [-8.772, 19.028, 15.779], [-4.914, 22.095, 16.102], [-6.038, 19.551, 16.218], [-11.062, 21.239, 16.154], [-7.275, 24.267, 16.075], [-8.287, 21.71, 15.782], [-12.961, 23.622, 15.932], [-9.026, 26.643, 15.959], [-10.067, 23.971, 16.12], [-14.8, 25.867, 16.118], [-10.961, 28.87, 16.174], [-11.955, 26.202, 16.105], [-5.663, 17.833, 18.457], [-6.662, 15.202, 18.452], [-2.788, 18.228, 18.44], [-7.688, 20.12, 18.419], [-8.605, 17.51, 18.473], [-4.697, 20.48, 18.492], [-9.59, 22.292, 18.43], [-10.548, 19.63, 18.385], [-6.675, 22.669, 18.368], [-11.547, 24.564, 18.45], [-12.514, 21.952, 18.449], [-8.634, 24.955, 18.47], [-13.463, 26.856, 18.464], [-14.438, 24.205, 18.47], [-10.546, 27.189, 18.444], [-4.317, 18.846, 20.802], [-5.29, 16.221, 20.802], [-6.262, 13.596, 20.802], [-6.262, 21.096, 20.802], [-7.235, 18.471, 20.802], [-8.208, 15.846, 20.802], [-8.208, 23.346, 20.802], [-9.18, 20.721, 20.802], [-10.153, 18.096, 20.802], [-10.153, 25.596, 20.802], [-11.126, 22.971, 20.802], [-12.099, 20.346, 20.802], [-12.099, 27.846, 20.802], [-13.072, 25.221, 20.802], [-14.044, 22.596, 20.802], [-6.911, 16.846, 23.17], [-3.02, 19.846, 23.17], [-3.993, 17.221, 23.17], [-8.856, 19.096, 23.17], [-4.965, 22.096, 23.17], [-5.938, 19.471, 23.17], [-10.802, 21.346, 23.17], [-6.911, 24.346, 23.17], [-7.884, 21.721, 23.17], [-12.747, 23.596, 23.17], [-8.856, 26.596, 23.17], [-9.829, 23.971, 23.17], [-14.693, 25.846, 23.17], [-10.802, 28.846, 23.17], [-11.774, 26.221, 23.17]]}, "run_times": ["search of a film's placings with PET-MAD (156 atoms): 144 s on 16 vCPUs (AMD EPYC).", "r²SCAN+rVV10 relaxation of a slab, 5 runs (60 to 156 atoms): 72 to 886 s each on 16 vCPUs (AMD EPYC)."]}